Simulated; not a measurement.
{"formula": "ScMg4Zn5", "space_group": "P4/mmm", "property": "electric field gradients and quadrupole couplings", "method": {"name": "r²SCAN", "program": "dft", "known_error": "In our tests on 74 crystals, none a known magnet or with a U, 83 quadrupole couplings lay typically 10% from the measured ones, but small ones can be far off, and in four salts with nearly degenerate d orbitals Fe's Mössbauer splittings were mostly 1.6 to 3 times too large."}, "notes": ["The gradients are for atoms at rest. Vzz is the tensor's principal value of largest size. A coupling is the size of eQVzz/h, for the isotope's tabulated quadrupole moment Q (Stone, IAEA, INDC(NDS)-0833, 2021). A site's number counts its element's sites in the structure's order.", "The gradients are those of the magnetic state, whose order, uneven filling of the orbitals or slight distortion can give a site a gradient or an asymmetry that the structure's symmetry forbids. Where it makes a site's atoms differ, the largest is given. An NQR line leaves out the hyperfine field of that order, which would split it."], "caution": "The crystal's structure or ground state is in some doubt; see the notes after the results.", "structure": {"cell": {"a": 3.235, "c": 16.75}, "sites": [["Sc", "1a", 0, 0, 0], ["Mg", "2g", 0, 0, 0.2024], ["Mg", "2g", 0, 0, 0.4009], ["Zn", "1d", 0.5, 0.5, 0.5], ["Zn", "2h", 0.5, 0.5, 0.1044], ["Zn", "2h", 0.5, 0.5, 0.3016]], "relaxed_in": "r²SCAN", "starting_structure": "a calculated one from the Alexandria database"}, "values": {"sites": {"Sc": {"Vzz_1e21_V_per_m2": 0.77, "asymmetry": 0.0, "Vzz_axis": "along c", "isotope": "45Sc", "quadrupole_coupling_size_MHz": 4.1, "highest_NQR_line_MHz": 0.879}, "Mg1": {"Vzz_1e21_V_per_m2": -0.09, "asymmetry": 0.0, "isotope": "25Mg", "quadrupole_coupling_size_MHz": 0.449, "highest_NQR_line_MHz": 0.135}, "Mg2": {"Vzz_1e21_V_per_m2": 0.06, "asymmetry": 0.0, "isotope": "25Mg", "quadrupole_coupling_size_MHz": 0.271, "highest_NQR_line_MHz": 0.081}, "Zn1": {"Vzz_1e21_V_per_m2": 0.4, "asymmetry": 0.0, "isotope": "67Zn", "quadrupole_coupling_size_MHz": 1.18, "highest_NQR_line_MHz": 0.355}, "Zn2": {"Vzz_1e21_V_per_m2": 0.49, "asymmetry": 0.0, "isotope": "67Zn", "quadrupole_coupling_size_MHz": 1.44, "highest_NQR_line_MHz": 0.431}, "Zn3": {"Vzz_1e21_V_per_m2": -0.77, "asymmetry": 0.0, "isotope": "67Zn", "quadrupole_coupling_size_MHz": 2.26, "highest_NQR_line_MHz": 0.679}}}, "ground_state": {"method": "r²SCAN", "program": "dft", "energy_above_hull_meV_per_atom": 61, "magnetic_order": "ferromagnetic", "kind_of_order_is_decided_in_this_method": false}, "notes_on_the_results": {"notes": ["At Mg1, Mg2, Zn1, Zn2 and Zn3, a coarser mesh of k-points may change the gradient by up to a quarter, or by 0.04 × 10²¹ V/m² where it is small.", "The remaining notes are on the crystal's structure and ground state.", "The magnetic order is undecided, since the lowest states are too close to rank with confidence. DFT often gives a metal weak moments that the real one lacks, so this one's may not be real."]}, "run_times": {"this_property": ["r²SCAN single point with electric field gradients, 2 runs (10 atoms, spin-polarised): 32 s (1,176 k-points) and 54 s (2,352 k-points) on 16 vCPUs (AMD EPYC)."]}}